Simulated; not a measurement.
{"formula": "LaCoGe3", "space_group": "I4mm", "property": "surface energy and work function", "of": {"face": "(0 0 1)", "terminations": ["La, with Ge at 0.66 Å beneath it as cut", "Co, with 2 Ge at 0.91 Å beneath it as cut"]}, "method": {"name": "r²SCAN on a slab", "program": "dft", "known_error": "In our r²SCAN tests, work functions were 0.2 eV too low on average and up to 0.7 (37 faces of 16 crystals), and five elements' mean surface energies within 21% of measurement; compounds' are untested."}, "notes": ["The slab has no spin, so any moment that Co would take up at the face is left out.", "The surface stress is rough: in our test on one face of a metal, it went from 0.8 to 1.9 N/m with the mesh and the thickness.", "The cut breaks 21.2 La–Co (3.48 Å), 21.2 La–Ge (3.35 Å) and 5.3 Co–Ge (2.29 Å) bonds per nm², for the two new faces together.", "The slab's two sides differ, so its energy and stress are their means, and any pair of numbers is in the order of the terminations.", "The slab is bare and stoichiometric. A learned potential (PET-OMat) chose its cut and starting positions, from which r²SCAN relaxed it, with its middle held. A reconstruction may have been missed, and no other thickness was tried."], "values": {"mean_surface_energy_J_per_m2": 1.42, "work_function_eV": [2.66, 4.44], "mean_tensile_surface_stress_averaged_over_directions_N_per_m": -0.1, "outer_atoms_move_out_from_slab_middle_A": [{"La": -0.17}, {"Co": -0.17}]}, "structure": {"cell": {"a": 4.342, "c": 9.855}, "sites": [["La", "2a", 0, 0, 0], ["Co", "2a", 0, 0, 0.3341], ["Ge", "2a", 0, 0, 0.5667], ["Ge", "4b", 0, 0.5, 0.2415]], "relaxed_in": "r²SCAN", "starting_structure": "a measured one from the Crystallography Open Database", "slab": {"atoms": 15, "thickness_A": 14.8, "surface_cell": {"a": 4.34, "b": 4.34, "gamma": 90.0}}}, "ground_state": {"method": "r²SCAN", "program": "dft", "energy_above_hull_meV_per_atom": 0, "magnetic_order": "none"}, "notes_on_the_results": {"notes": ["Another cut of this face gives 1.44 J/m², as the mean of its two sides."]}, "run_times": {"this_property": ["The learned potential PET-OMat, first guess at the structure, which DFT may not use (5 atoms): 10 s on 4 vCPUs (AMD EPYC).", "The learned potential PET-OMat, screening and relaxations of candidate slabs, 3 runs (at most 112 atoms): from 31 s (1 face) to 2.6 min (12 faces) on 16 vCPUs (AMD EPYC), summing to 3.8 min.", "r²SCAN relaxation in a fixed cell, 5 runs (cell with vacuum): from 15 s (15 atoms, 81 k-points, 5 steps) to 1.8 min (20 atoms, 81 k-points, 6 steps) on 16 vCPUs (AMD EPYC), summing to 5.3 min.", "r²SCAN single point, 4 runs: from 68 s (30 atoms, 78 k-points, cell with vacuum) to 2.7 min (40 atoms, 70 k-points, cell with vacuum) on 16 vCPUs (AMD EPYC), summing to 7.0 min.", "r²SCAN single point, 5 runs: from 55 s (15 atoms, 169 k-points, cell with vacuum) to 1.8 min (5 atoms, 2,873 k-points) on 4 vCPUs (AMD EPYC), summing to 6.4 min.", "Together these used 4.7 vCPU-hours.", "These runs were for 5 cuts of its faces together."]}}